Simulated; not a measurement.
{"step": "Si2H6* → SiH3SiH2* + H*", "covered_by": "CH2CHCH2*, 7 in the cell, or 4.4 a nm²", "face": "MnP-type RhSi(011)", "about": "Part of a network of reactions for the thermal atomic layer deposition of RhSi on itself. The slab was cut from the crystal at rev-vdW-DF2's lattice (a = 5.570, b = 3.107, c = 6.393 Å), and is 7.0 Å thick, with its lowest 50% of atoms held and Si outermost. In rev-vdW-DF2 it had the lowest surface energy of 38 endings of 9 low-index faces that aren't polar, each in its smallest cell, at chemical potentials midway between those of the film's equilibria with its two neighbouring solids. In rev-vdW-DF2's tests of this slab with Cl, CO and an adatom, a finer k-mesh than the energies' moved an energy of adsorption by up to 0.02 eV (1.2%), and more held layers by 0.05 eV (3.8%), where the percentages are of those energies' mean size. The film is taken to be this form of the crystal, though it may grow in another, or be amorphous.", "method": "Plane-wave PAW DFT in our DFT code. rev-vdW-DF2 made the structures and vibrations, from starts that learned potentials proposed, and r²SCAN+rVV10, optB88-vdW and RPBE are single points on those structures. optB88-vdW is close kin to rev-vdW-DF2, so their agreement shows little. RPBE has no dispersion, so it binds large fragments too weakly, to the slab and to each other. A star marks what is adsorbed. Energies are electronic, with no zero-point energy unless they say so. PET-MAD ran with D3 dispersion. The slab is Rh48Si48, with its lowest 48 atoms held, in a cell of 1.58 nm² by 25 Å, with a dipole correction. Its k-mesh is 2×2 shifted for structures and 2×2 shifted for energies, which are extrapolated from a Gaussian smearing of 0.2 eV. Each energy had a search for lower electronic states. rev-vdW-DF2's also tested for a magnet, and the other methods have spin only where it found one. In a bond or a structure the slab's atoms are marked (s) and the layer's (l), and z is from the slab's highest atom under the layer alone. Atoms count as bonded within 1.22 times the sum of their covalent radii plus 0.1 Å, and hollows of different stacking aren't told apart. Wavenumbers are with the slab held still, so by the reduced mass the stretch of a bond to one of its atoms is too low, by up to about half where that atom is much the lighter. The layer is held still too, so the stretch of a heavy atom's bond to one of its light atoms can be several times too low. The layer's copies are spectators, and whatever the equation names is added to them. Every structure has that same count, which stay whole on the slab but are arranged anew, and its energy is taken against the layer alone, as its own search arranged it, which needn't be the lowest way. What is added can squeeze the spectators into the rest of a small cell, which can cost more than on a wide face at this coverage. Only a metal atom that is added, bare or in a complex, may bond to spectators, and not if one of its ligands is their like. Any other bond to one counts as another species, and so as another step. Whether such a layer would form, or last at a process's temperature, isn't tested here. Each reactant and product is at its lowest found, in a cell of its own with the whole layer. But Si2H6* was sought by landing the free molecule, so a lower form may lie behind a barrier. A path may pass through such a form, and the values still count from the given one.", "the_layer_alone_in_rev-vdW-DF2": {"copies_by_their_bonds": {"C to 1 Si": 4, "C to 1 Rh (×2); C to 1 Si": 2, "C to 1 Rh; C to 1 Si (×2)": 1}}, "search": "The learned potential PET-MAD began 18 scans and 40 guesses with the bonds half made, tried tops in 112 further arrangements of the spectators, and refined the lowest. A further search put DFT's top on the clean face among the spectators. DFT tried only the lowest few paths, and a lower one may exist. Moves between sites, of the spectators too, are taken to be faster than the step.", "known_errors": ["Against 15 barriers of small molecules on Ru, Rh, Ir and NiAl, derived from measurements (three are those of functionals that match molecular beams, one of them RPBE), the mean absolute error was 0.41 eV (46% of the mean size) in rev-vdW-DF2, 0.50 (55%) in r²SCAN+rVV10, 0.35 (39%) in optB88-vdW and 0.16 (18%) in RPBE. On average rev-vdW-DF2 put the 7 from the gas 0.56 eV (77%) too low, the 5 splittings on the surface 0.29 eV (31%) too low and the 3 recombinations 0.28 eV (22%) too high. In rev-vdW-DF2, 29 differences between them of over 0.2 eV (0.87 on average) were 58% off, and 86% had the right sign. So rev-vdW-DF2 missed our pass mark (0.2 eV and 25%, with differences under 50% off and 85% right in sign). RPBE met it. Trends between faces are barely tested. No measured case had a halogen, a precursor or a large ligand, or was on Mo or a silicide.", "That check is of clean faces. Among spectators only two values were checked, water's binding among O on Ru and CO's barrier to burning among O on Rh (with 0.44 of a layer, against the measured 0.5), and the mean absolute error was 0.18 eV (20% of the mean size) in rev-vdW-DF2, 0.33 (37%) in r²SCAN+rVV10, 0.18 (21%) in optB88-vdW and 0.27 (30%) in RPBE. These are too few for a pass.", "A lower arrangement may exist. A fragment that is no step's reactant has seldom had such a start.", "Of 161 random states and tops on covered faces, a search twice as long from another seed found one lower by over 0.1 eV for 29 (18%), by 1.12 eV at most, and only a higher one for 25. It found one for 1 of the 2 that had none.", "In 14 random cases with no spin in the narrower cells, VASP's r²SCAN+rVV10 gave the saddles' heights over their two ends within 0.008 eV of this program's on average (1.0% of their mean size), and 0.04 eV at worst."], "outcome": "The top is a saddle that was converged on DFT's forces, with a negative curvature along its mode. DFT relaxations from its two sides gave the structures before and after it. Those could stop at 0.05 eV/Å, so either may be a shelf and no true minimum. The saddle's mode hardly changes the reacting Si–H distance, so it's mainly another motion, such as a turn, a slide or an approach to the slab.", "top_above_the_reactants_eV": {"covered": {"rev-vdW-DF2": 1.11, "r²SCAN+rVV10": 1.03, "optB88-vdW": 1.1, "RPBE": 2.22, "range": "1.19 eV, 87% of their mean size (0.08 eV without RPBE)"}, "clean": {"rev-vdW-DF2": 0.34, "r²SCAN+rVV10": 0.38, "optB88-vdW": 0.32, "RPBE": 0.35}}, "top_above_the_free_molecule_eV": {"covered": {"rev-vdW-DF2": 0.75, "r²SCAN+rVV10": 0.66, "optB88-vdW": 0.62, "RPBE": 2.39, "range": "1.77 eV, 160% of their mean size (0.13 eV without RPBE)", "signs": "agree"}, "clean": {"rev-vdW-DF2": -0.94, "r²SCAN+rVV10": -1.07, "optB88-vdW": -0.76, "RPBE": 0.11}}, "top_above_the_products_eV": {"covered": {"rev-vdW-DF2": 2.06, "r²SCAN+rVV10": 2.29, "optB88-vdW": 1.76, "RPBE": 2.31, "range": "0.55 eV, 26% of their mean size (0.53 eV without RPBE)"}, "clean": {"rev-vdW-DF2": 1.0, "r²SCAN+rVV10": 1.16, "optB88-vdW": 1.06, "RPBE": 1.12}}, "reaction_energy_eV": {"covered": {"rev-vdW-DF2": -0.95, "r²SCAN+rVV10": -1.25, "optB88-vdW": -0.66, "RPBE": -0.1, "range": "1.15 eV, 155% of their mean size (0.59 eV without RPBE)", "signs": "agree"}}, "rise_of_the_top_from_the_clean_face_eV": {"rev-vdW-DF2": 1.69, "r²SCAN+rVV10": 1.74, "optB88-vdW": 1.38, "RPBE": 2.28, "range": "0.90 eV, 51% of their mean size (0.36 eV without RPBE)", "signs": "agree"}, "rates": {"about": "By transition-state theory, at kT/h over the highest in free energy of the top and the two sides, with no tunnelling, diffusion or count of equivalent paths. Where two fragments meet, a constant is per site, and is to be multiplied by both coverages. The adsorbate's atoms vibrate harmonically on a rigid slab, with imaginary modes and those under 50 cm⁻¹ raised to that, which understates the entropy of what is loosely bound. They leave out the layer's own vibrations and the entropy of its arrangements.", "°C": [200, 300, 400], "forward": {"rev-vdW-DF2_zero_point_change_to_the_top_eV": -0.02, "rev-vdW-DF2_prefactor_over_the_top_at_300_°C_per_s": "3.0e+10", "log10_rate_constant_per_s": {"rev-vdW-DF2": [-1.1, 0.9, 2.3], "r²SCAN+rVV10": [-0.3, 1.5, 2.8], "optB88-vdW": [-1.0, 1.0, 2.3], "RPBE": [-12.9, -8.9, -6.0], "range": [12.6, 10.4, 8.8], "range_without_RPBE": [0.8, 0.6, 0.5]}}, "backward": {"rev-vdW-DF2_zero_point_change_to_the_top_eV": 0.03, "rev-vdW-DF2_prefactor_over_the_top_at_300_°C_per_s": "1.7e+13", "log10_rate_constant_per_s": {"rev-vdW-DF2": [-9.1, -5.1, -2.4], "r²SCAN+rVV10": [-11.5, -7.2, -4.1], "optB88-vdW": [-5.9, -2.6, -0.2], "RPBE": [-11.8, -7.4, -4.3], "range": [5.9, 4.8, 4.1], "range_without_RPBE": [5.6, 4.6, 3.9]}}, "from_the_gas": {"about": "Of an ideal gas that is trapped at every collision, and then either leaves or takes this step, on 15 sites a nm². It assumes a free way to where the path begins, which may be a ready hole in the layer, so the real chance may be orders of magnitude lower.", "collisions_per_site_and_s_at_10_Pa": [10000.0, 9300.0, 8600.0], "log10_chance_per_collision_if_the_way_in_is_free": {"rev-vdW-DF2": [-13.2, -11.7, -10.6], "r²SCAN+rVV10": [-12.3, -10.9, -9.9], "optB88-vdW": [-11.8, -10.5, -9.6], "RPBE": [-30.6, -26.1, -22.8], "range": [18.8, 15.6, 13.2], "range_without_RPBE": [1.4, 1.2, 1.0]}}}, "in_rev-vdW-DF2": {"apart": {"Si2H6*": "it lies clear of the slab", "H*": "H to 1 Rh", "SiH3SiH2*": "Si to 2 Rh and 1 Si; H to 1 Rh (×2); Si to 1 Rh and 1 Si"}, "along_the_path": {"before": {"eV_against_the_top_on_the_structures_mesh": -0.34, "parting_Si1–H4_Å": 1.5, "bonded": "it lies clear of the slab"}, "top": {"eV_against_the_top_on_the_structures_mesh": 0.0, "parting_Si1–H4_Å": 1.57, "bonded": "Si to 1 Rh; H to 1 Rh"}, "after": {"eV_against_the_top_on_the_structures_mesh": -0.53, "parting_Si1–H4_Å": 2.31, "bonded": "Si to 1 Rh and 1 Si; H to 2 Rh; Si to 2 Rh; H to 1 Rh"}}, "at_the_top": {"bonds_to_the_slab_Å": {"Si1–Rh(s)": [3.03], "H4–Rh(s)": [1.85]}, "own_bonds_Å": {"Si1–H2": 1.5, "Si1–H3": 1.49, "Si1–H4": 1.57, "Si1–Si5": 2.34, "Si5–H6": 1.54, "Si5–H7": 1.48, "Si5–H8": 1.51}, "bader_charge_e": -0.0, "bader_charges_e": {"Si1": 1.82, "H2": -0.64, "H3": -0.65, "H4": -0.55, "Si5": 1.9, "H6": -0.6, "H7": -0.65, "H8": -0.64}, "work_function_eV": {"the_layer_alone": 4.34, "with_it": 4.29}, "wavenumbers_cm-1": "24i 86 131 140 185 317 411 423 454 477 544 619 703 808 840 899 931 1031 1627 1826 2077 2103 2199 2231", "to_the_nearest_spectators_Å": ["H3–H(l) 1.91", "H7–H(l) 2.09", "Si1–H(l) 2.41"], "structure_Å": "Si1 0.00 0.00 2.17; H2 1.15 0.14 3.12; H3 -1.00 0.96 2.70; H4 0.71 0.42 0.83; Si5 -0.85 -2.18 2.28; H6 -0.40 -3.11 1.14; H7 -2.33 -2.16 2.36; H8 -0.35 -2.82 3.55; Rh(s) -0.17 1.09 -0.65; H(l) -2.89 1.09 2.53; H(l) -4.30 -2.88 2.47; H(l) 0.68 2.31 2.24"}}, "notes": ["Si2H6* is bound differently on the clean face (Si to 2 Rh and 1 Si (×2); H to 1 Rh (×2)), so the two faces' values are of unlike states.", "The two faces' tops are bound in unlike ways, so their difference includes a change of path.", "In RPBE the reactant lies above the free molecule at this structure, so barriers and rates from that state mean little there."], "doubts": ["Some of these results are doubtful; see the notes after them."], "notes_on_the_results": {"doubts": ["In rev-vdW-DF2 1 of 6 starts of Si2H6* didn't stay as they were. The lowest of those became SiH2SiH2* + 2 H*, 0.77 eV above the given state, which may be short-lived.", "In rev-vdW-DF2 4 of 6 starts of Si2H6* on the clean face didn't stay as they were. The lowest of those became SiH3SiH2* + H*, 0.06 eV above the given state, which may be short-lived."]}, "run_times": ["a search for a fragment's layers with the learned potential PET-MAD (208 atoms): 9,397 s on 16 vCPUs (AMD EPYC).", "anneals by molecular dynamics, and relaxations with a learned potential, and not DFT (152 atoms): 125 s on one shared H100.", "relaxations with a learned potential, and not DFT (152 atoms): 3 s on one shared H100.", "rev-vdW-DF2 relaxation of a slab in our DFT code, 5 runs (152 atoms): 181 to 674 s each on 16 vCPUs (AMD EPYC).", "rev-vdW-DF2 single point on a slab in our DFT code, with a search for lower electronic states, 3 runs (152 to 160 atoms): 43 to 425 s each on 16 vCPUs (AMD EPYC, Intel Xeon).", "a search for a fragment's poses with the learned potential PET-MAD (104 atoms): 358 s on 16 vCPUs (AMD EPYC).", "a search for a step's saddles with the learned potential PET-MAD, 3 runs (104 to 160 atoms): 1,920 to 3,841 s each on 16 vCPUs (AMD EPYC).", "a search for a fragment's poses among spectators with the learned potential PET-MAD (160 atoms): 666 s on 16 vCPUs (Intel Xeon).", "rev-vdW-DF2 search for a saddle and its ends in our DFT code, with the learned potential PET-MAD choosing the steps (160 atoms): 1,478 s on 16 vCPUs (Intel Xeon).", "r²SCAN+rVV10 single point on a slab in our DFT code, with a search for lower electronic states, 2 runs (152 to 160 atoms): 180 to 252 s each on 16 vCPUs (AMD EPYC).", "optB88-vdW single point on a slab in our DFT code, with a search for lower electronic states, 2 runs (152 to 160 atoms): 46 to 68 s each on 16 vCPUs (AMD EPYC).", "RPBE single point on a slab in our DFT code, with a search for lower electronic states, 2 runs (152 to 160 atoms): 49 to 57 s each on 16 vCPUs (AMD EPYC, Intel Xeon).", "rev-vdW-DF2 force constants of an adsorbate by finite differences in our DFT code, 2 runs (160 atoms): 886 to 888 s each on 16 vCPUs (Intel Xeon)."]}